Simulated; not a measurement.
{"formula": "K3CaPu2O6", "space_group": "C2/m", "property": "relaxed structure and formation energy", "method": {"name": "r²SCAN+U (U = 1 eV on Pu)", "program": "dft", "known_error": "On 18 oxides and halides of Np and Pu in our tests, each left out of the fit of its elements' energies, it missed measured formation enthalpies by 0.04 eV per atom on average, but, partly against estimated enthalpies, it put some halides 0.05 to 0.27 too low."}, "notes": ["A learned potential took the relaxation's first steps, and DFT finished it. No distortion of lower symmetry was looked for, except any that an order of spins or orbitals brings, so the crystal may be unstable against one.", "The values with spin–orbit coupling rest on a further run, with no atom moved and the spins started along c. All the others leave it out.", "The hull is built from a list of measured and predicted phases of these elements, in the same method. Most of those were relaxed by a learned potential and then loosely by DFT, which in a few left the potential's cell as it was.", "The energies of the metals with a U, and of O₂, F₂ and Cl₂, each have a shift that is fitted to measured formation enthalpies.", "The density takes Pu's mass number as 244.", "The states at the Fermi level are averaged over about 0.1 eV.", "A label such as K1 counts that element's sites, in the structure's order.", "The formation energy is relative to bcc K, fcc Ca, Pu's fitted energy and O₂'s fitted energy.", "Our list of phases has no other structure of this formula, so none was compared.", "The moments on plutonium are the spins alone, without the orbital moment, which opposes the spin and is usually as large or larger. The real moments on plutonium, and their order, may be quite different, or they may vanish.", "Plutonium has no stable isotope, so this crystal is radioactive.", "The formation energy isn't corrected for spin–orbit coupling.", "r²SCAN+U can choose the wrong magnetic order, or give one to a crystal that really has none."], "caution": "Some of these results are doubtful; see the notes after them.", "structure": {"cell": {"a": 6.149, "b": 10.557, "c": 6.505, "beta": 108.04}, "sites": [["K", "2a", 0, 0, 0], ["K", "4g", 0, 0.338, 0], ["Ca", "2d", 0, 0.5, 0.5], ["Pu", "4h", 0, 0.167, 0.5], ["O", "4i", 0.2214, 0, 0.6907], ["O", "8j", 0.2372, 0.3266, 0.6891]], "relaxed_in": "r²SCAN+U (U = 1 eV on Pu)", "before_relaxation": {"source": "a calculated one from the Alexandria database", "space_group": "C2/m", "cell": {"a": 6.126, "b": 10.609, "c": 6.566, "beta": 108.13}, "sites": [["K", "2a", 0, 0, 0], ["K", "4g", 0, 0.3369, 0], ["Ca", "2d", 0, 0.5, 0.5], ["Pu", "4h", 0, 0.1668, 0.5], ["O", "4i", 0.2144, 0, 0.6868], ["O", "8j", 0.2365, 0.3258, 0.687]]}}, "values": {"formation_energy_eV_per_atom": -2.782, "energy_above_hull_meV_per_atom": 0, "band_gap_eV": 0.0, "states_at_fermi_level_per_eV_per_atom": 0.31, "unenhanced_sommerfeld_coefficient_mJ_per_K2_per_mol_of_atoms": 0.73, "density_g_per_cm3": 6.13, "volume_Å3_per_atom": 16.73, "magnetic_order": "ferromagnetic", "kind_of_order_is_decided_in_this_method": false, "net_moment_μB_per_formula_unit": 9.0, "band_gap_with_spin_orbit_eV": 0.0, "states_at_fermi_level_with_spin_orbit_per_eV_per_atom": 0.39, "dimensions_of_bonding": 3, "is_polar": false, "nearest_neighbours_Å": {"Pu–O": 2.32, "Ca–O": 2.41, "K–O": 2.76}, "neighbours": {"K1": "6 O (2 at 2.76 and 4 at 2.83 Å) [KO₆ octahedron, angles 77 to 103°]", "K2": "6 O (2 at 2.77, 2 at 2.79 and 2 at 2.84 Å) [KO₆ octahedron, angles 76 to 104°]", "Ca": "6 O (2 at 2.41 and 4 at 2.42 Å) [CaO₆ octahedron, angles 81 to 99°]", "Pu": "6 O (4 at 2.32 and 2 at 2.34 Å) [PuO₆ octahedron, angles 80 to 97°]", "O1": "2 Pu at 2.34 Å, 1 Ca at 2.41 Å and 3 K (1 at 2.76 and 2 at 2.79 Å)", "O2": "2 Pu at 2.32 Å, 1 Ca at 2.42 Å and 3 K (1 at 2.77, 1 at 2.83 and 1 at 2.84 Å)"}, "shortest_distances_of_other_pairs_Å": {"K–K": 3.42, "Ca–Pu": 3.52, "Pu–Pu": 3.53, "K–Ca": 3.67, "K–Pu": 3.7}, "lowest_mixture_of_other_formulas": [{"formula": "K4CaPu3O8", "space_group": "R-3m", "share_of_atoms": 0.667, "formation_energy_eV_per_atom": -2.784, "structure_is_from": "Alexandria"}, {"formula": "K2CaPuO4", "space_group": "P2/m", "share_of_atoms": 0.333, "formation_energy_eV_per_atom": -2.775, "structure_is_from": "Alexandria"}], "energy_above_that_mixture_meV_per_atom": -1}, "notes_on_the_results": {"notes": ["Through its 6 O, Ca shares edges with 6 Pu. Through its 6 O, Pu shares edges with 3 Ca and 3 Pu. That count leaves out K.", "The relaxed crystal is itself among the listed phases, one from Alexandria.", "The magnetic order is undecided, since the lowest states are too close to rank with confidence.", "Occupations of the f shells' natural orbitals, out of 1 for each spin, with U = 1 eV on Pu: Pu, majority 0.99 × 4, 0.58, 0.14, 0.11 and minority 0.09, 0.07, 0.06, 0.03 × 3, 0.00. These 5f orbitals are found without spin–orbit coupling, which would mix them, so the real states are combinations of them.", "The electrons with a U may settle in several states, and this is the lowest that a search found in this cell.", "Any gap is under 0.05 eV. Its Fermi level lies about 0.2 eV above a gap of about 0.9 eV, with 1 electron between them for every 12 atoms, and about 0.4 eV below a gap of about 0.3 eV, with 1 hole between them for every 12 atoms.", "The crystal comes out as a metal with its U, which suits insulators: a U favours moments, and an order of charges or orbitals that would open a gap can be missed."]}, "run_times": {"relaxation_and_ground_state": ["The learned potential PET-OMat, first guess at the structure, which DFT may not use (12 atoms): 10 s on 4 vCPUs (AMD EPYC).", "r²SCAN+U single point, 4 runs (12 atoms, spin-polarised): from 18 s (3×3×3 k-mesh, light settings) to 2.1 min (48 k-points) on 4 vCPUs (Intel Xeon), summing to 3.4 min.", "r²SCAN+U single point, 19 runs (spin-polarised): from 13 s (12 atoms, 180 k-points, light settings) to 2.6 min (24 atoms, 90 k-points, light settings) on 16 vCPUs, summing to 17 min.", "r²SCAN+U search for the lowest filling of the orbitals, 2 runs (12 atoms, 18 k-points, spin-polarised, light settings): 24 to 28 s each on 4 vCPUs (Intel Xeon).", "r²SCAN+U relaxation (12 atoms, 192 k-points, spin-polarised, 8 steps): 2.5 min on 16 vCPUs (AMD EPYC).", "r²SCAN+U single point with band energies, 2 runs (12 atoms, 8×8×8 k-mesh, spin-polarised): 92 s (bands at 11 k-points) and 3.3 min (bands at 366 k-points) on 16 vCPUs (Intel Xeon).", "r²SCAN+U single point with density of states (12 atoms, 100 k-points, 800-point k-mesh for the density of states, spin-polarised): 25 s on 16 vCPUs (AMD EPYC).", "r²SCAN+U+SOC single point with density of states (12 atoms, 100 k-points, 800-point k-mesh for the density of states): 6.5 min on 16 vCPUs (Intel Xeon).", "Together these used 8.6 vCPU-hours."]}}